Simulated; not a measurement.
{"formula": "Cr2UVO8", "space_group": "Cmmm", "property": "effective masses", "method": {"name": "r²SCAN+U without spin–orbit coupling or phonons, as the bare bands' conductivity masses, averaged over each edge's carriers at 300 K", "program": "The DFT code and BoltzTraP2 26.3.1", "known_error": "We have no test on magnets or on f bands, whose masses depend strongly on the functional and the U."}, "notes": ["A carrier's mass is the harmonic mean over directions.", "The distance to the next band is the least at one k-point, among the states within 0.1 eV of the edge.", "A density-of-states mass is that of one band with both spins which would hold as many carriers.", "The moments are held in their order, which a real crystal may have lost at 300 K. Another order, even of nearly the same energy, can halve or double a heavy mass.", "These masses can depend strongly on the U, and with the same U two codes differed by a quarter in one of our tests. Real carriers in such a crystal may hop as small polarons, which are left out.", "In reality an actinide's 5f bands are much changed by spin–orbit coupling and by correlation, which are left out, so the figures for any edge that is made of them are only a rough guide.", "Coordinates of k are in the reciprocal axes of the conventional cell.", "The remaining notes are on the crystal's structure and ground state.", "In our tests on oxides, the gap in r²SCAN with a U missed measured ones by 0.5 eV on average, and was about as often too wide as too narrow.", "r²SCAN+U can choose the wrong magnetic order, or give one to a crystal that really has none."], "caution": "Some of these results are doubtful; see the notes after them.", "values": {"electron_mass_mₑ": 1.7, "electron_masses_by_direction_mₑ": {"along a": 1.1, "along b": 1.6, "along c": 4.7}, "electron_density_of_states_mass_mₑ": 1.1, "effective_density_of_conduction_states_at_300_K_per_cm3": 3e+19, "conduction_bottom_at": "zone-boundary point k = (0, 1, 0.5)", "distance_to_the_next_conduction_band_of_its_spin_eV": 0.3, "distance_to_the_conduction_bottom_of_the_other_spin_eV": 0.46, "hole_mass_mₑ": 2.1, "hole_masses_by_direction_mₑ": {"along c": 1.5, "along b": 1.9, "along a": 4.5}, "hole_density_of_states_mass_mₑ": 1.4, "effective_density_of_valence_states_at_300_K_per_cm3": 4.3e+19, "valence_top_at": "zone-boundary point k = (0, 1, 0)", "distance_to_the_next_valence_band_of_its_spin_eV": 0.47, "distance_to_the_valence_top_of_the_other_spin_eV": 1.19}, "structure": {"cell": {"a": 6.449, "b": 6.548, "c": 6.225}, "sites": [["Cr", "4k", 0, 0, 0.2656], ["U", "2b", 0.5, 0, 0], ["V", "2c", 0.5, 0, 0.5], ["O", "4g", 0.1857, 0, 0], ["O", "4h", 0.2046, 0, 0.5], ["O", "8n", 0, 0.301, 0.2645]], "relaxed_in": "r²SCAN+U (U = 1 eV on Cr, 1 eV on uranium and 1 eV on V)", "starting_structure": "a calculated one from the Alexandria database"}, "ground_state": {"method": "r²SCAN+U", "program": "dft", "energy_above_hull_meV_per_atom": 66, "magnetic_order": "ferromagnetic"}, "notes_on_the_results": {"notes": ["The gap of these bands, 0.59 eV, is well under HSE06's, 1.91, but HSE06 can overstate the gaps of such compounds, so either may be the nearer.", "The real crystal may be a metal, without these band edges."]}, "run_times": {"this_property": ["r²SCAN+U single point with band energies, 5 runs (12 atoms, 384 k-points, spin-polarised): from 30 s (bands at 320 k-points) to 52 s (bands at 205 k-points) on 16 vCPUs (Intel Xeon), summing to 3.7 min.", "BoltzTraP2, band interpolation and Boltzmann transport (12 atoms, 5 bands, 530 irreducible k-points): 6 s on 4 vCPUs (Intel Xeon).", "Together these used 59 vCPU-minutes."]}}